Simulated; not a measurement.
{"formula": "Rh2SiSb", "space_group": "Pmn2_1", "property": "Bader charges", "method": {"name": "r²SCAN, with Bader's analysis of the density", "program": "our DFT code", "known_error": "In our tests on over 100 crystals, our DFT code's and VASP's mean charges of an element differed by 0.01 e in the median, and by about 0.3 e at most, in perchlorates, where our DFT code's match a calculation with all the electrons."}, "notes": ["Sites are numbered by element in the order of the structure's list, and are given only where an element's atoms differ by 0.05 e or more.", "A Bader charge is not an oxidation state: in a salt it's usually smaller, and in an alloy it also counts how the atoms share the space.", "Our own script averages the atoms' charges, and gives any maximum of the density on a bond between two like atoms of a non-metal or metalloid to those atoms.", "Electrons between the atoms, as in an electride, count as an atom's unless the density has a maximum there.", "The values leave out spin–orbit coupling."], "structure": {"cell": {"a": 3.627, "b": 5.701, "c": 6.279}, "sites": [["Rh", "2a", 0, 0.2307, 0], ["Rh", "2a", 0, 0.7639, 0.1085], ["Si", "2a", 0, 0.0518, 0.3931], ["Sb", "2a", 0, 0.567, 0.7276]], "relaxed_in": "r²SCAN", "starting_structure": "a calculated one from the Open Quantum Materials Database"}, "values": {"mean_charges_e": {"Rh": -0.6, "Si": 0.66, "Sb": 0.54}, "charges_of_unlike_sites_e": {"Rh1": -0.57, "Rh2": -0.63}, "mean_basin_volumes_Å3": {"Rh": 17.1, "Si": 12.6, "Sb": 18.1}}, "ground_state": {"method": "r²SCAN", "program": "our DFT code", "energy_above_hull_meV_per_atom": 93, "magnetic_order": "none"}, "run_times": {"this_property": ["Our DFT code, r²SCAN single point with Bader charges (8 atoms, 672 k-points): 93 s on 4 vCPUs (Intel Xeon)."]}}